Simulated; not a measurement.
{"formula": "KNbO3", "space_group": "Amm2", "property": "orbital make-up of the electronic states", "method": {"name": "r²SCAN, with Löwdin's projections of the states", "program": "our DFT code", "known_error": "In our tests on 61 crystals, our DFT code and VASP agreed within 0.05 eV on a centre and 1 point on a share nine times in ten, but another choice of orbitals often changes a share by 10 to 60% of itself, and typically moves a centre by 0.1 eV, or by 0.3 for an early metal's d and 0.7 for a metal's p."}, "notes": ["Our DFT code projects the states on free atoms' orbitals, made orthogonal by Löwdin's method, and our own script averages over energy, so counts and shares are approximate.", "A shell's centre is the mean energy of the middle 80% of its filled states, over all its element's atoms, and its marks are the means around their 10% and 90% points. Its count includes its share of the bonds, so a formally empty shell has one too.", "What a shell has below the lowest energy that is counted, as in the 2s bands of N, O and F, is left out, so its count can be short.", "Energies are from the valence-band top, and states are counted down to −12 eV, or −17 for K 3p. A shell may have gaps between its marks, so its centre is a mean and needn't be a level. Weight in a distant band can pull a mark far out, and the centre too.", "The shares of the highest filled and the lowest empty state are means over any states that are degenerate with them. Those within 0.3 eV can differ, since a flatter band nearby can outweigh that state.", "The rest of the states lies in shells that aren't named, such as most elements' outer s, or in no orbital, as between the atoms. Most metals' empty p shells aren't projected on, so their neighbours' counts and shares take in part of that weight.", "The remaining notes are on the crystal's structure and ground state.", "The gap in r²SCAN is typically 20 to 30% too narrow, by our tests."], "structure": {"cell": {"a": 3.966, "b": 5.716, "c": 5.742}, "sites": [["K", "2a", 0, 0, 0], ["Nb", "2b", 0.5, 0, 0.4854], ["O", "2a", 0, 0, 0.5226], ["O", "4e", 0.5, 0.2463, 0.2703]], "relaxed_in": "r²SCAN", "starting_structure": "a measured one from the Crystallography Open Database"}, "values": {"filled_shells": {"K 3p": {"electrons_per_atom": 6.0, "centre_eV": -11.17, "lower_mark_eV": -11.3, "upper_mark_eV": -11.1}, "Nb 4d": {"electrons_per_atom": 2.6, "centre_eV": -3.54, "lower_mark_eV": -5.0, "upper_mark_eV": -2.1}, "O 2p": {"electrons_per_atom": 4.9, "centre_eV": -2.2, "lower_mark_eV": -4.4, "upper_mark_eV": -0.6}}, "shares_within_0.3_eV_of_the_valence_band_top_percent": {"O 2p": 99, "the rest": 1}, "shares_within_0.3_eV_of_the_conduction_band_bottom_percent": {"Nb 4d": 86, "O 2p": 12, "the rest": 2}, "shares_of_the_highest_filled_state_percent": {"O 2p": 99, "the rest": 1}, "shares_of_the_lowest_empty_state_percent": {"Nb 4d": 90, "O 2p": 9, "the rest": 1}}, "ground_state": {"method": "r²SCAN", "program": "our DFT code", "energy_above_hull_meV_per_atom": 0, "magnetic_order": "none"}, "notes_on_the_results": {"notes": ["The highest energy at which K 3p holds most of the states is −11.03 eV, and the next band begins 5.75 eV above that."]}, "run_times": {"this_property": ["Our DFT code, r²SCAN single point with density of states (5 atoms, 252 k-points, 14×14×14 k-mesh for the density of states): 22 s on 4 vCPUs (AMD EPYC)."]}}